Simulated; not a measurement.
{"formula": "Mg3Sn2O7", "space_group": "Cmc2_1", "property": "surface energy and band edges", "of": {"face": "(0 0 1)", "terminations": ["2 O, with 2 O at 0.62 Å and Mg at 0.82 Å beneath it as cut", "2 O, with O at 0.42 Å beneath it as cut"]}, "method": {"name": "r²SCAN on a slab", "program": "dft"}, "notes": ["The slab's two sides differ, so its energy and stress are their means, and any pair of numbers is in the order of the terminations.", "The slab is bare and stoichiometric. A learned potential (PET-OMat) chose its cut.", "The values leave out spin–orbit coupling.", "The remaining notes are on the crystal's structure and ground state.", "The gap in r²SCAN is typically 20 to 30% too narrow, by our tests."], "caution": "Some of these results are doubtful; see the notes after them.", "values": {"mean_surface_energy_J_per_m2": null, "ionisation_energy_eV": null, "electron_affinity_eV": null}, "structure": {"cell": {"a": 18.393, "b": 5.312, "c": 5.421}, "sites": [["Mg", "4a", 0, 0.2394, 0], ["Mg", "8b", 0.2002, 0.2651, 0.0958], ["Sn", "8b", 0.1054, 0.2523, 0.5374], ["O", "4a", 0, 0.1225, 0.625], ["O", "8b", 0.077, 0.411, 0.2026], ["O", "8b", 0.1371, 0.0691, 0.8491], ["O", "8b", 0.2075, 0.3806, 0.4626]], "relaxed_in": "r²SCAN", "starting_structure": "a calculated one from the Alexandria database", "slab": {"atoms": 72, "thickness_A": 16.3, "surface_cell": {"a": 5.31, "b": 9.57, "gamma": 106.1}}}, "ground_state": {"method": "r²SCAN", "program": "dft", "energy_above_hull_meV_per_atom": 70, "magnetic_order": "none"}, "notes_on_the_results": {"notes": ["As cut, the slab has an electric field inside, from a polar cut or from charge that passes between its sides, and it wasn't relaxed. Another termination of this face needn't have one. Such a field tilts a slab's levels, and makes its energy depend on its thickness. So its figures are unreliable, and none is given as a value.", "The cut breaks 10.2 Mg–O (2.09 to 2.53 Å) and 8.2 Sn–O (2.04 to 2.07 Å) bonds per nm², besides 4.1 Mg–O (2.84 Å) contacts, for the two new faces together."], "on_the_method": {"known_error": "None applies, since it gives no value."}}, "run_times": {"this_property": ["The learned potential PET-OMat, first guess at the structure, which DFT may not use (24 atoms): 17 s on 4 vCPUs (AMD EPYC).", "The learned potential PET-OMat, screening and relaxations of candidate slabs, 4 runs (at most 128 atoms): from 1.7 min (1 face) to 9.2 min (14 faces) on 16 vCPUs, summing to 17 min.", "r²SCAN relaxation in a fixed cell (48 atoms, 12 k-points, cell with vacuum, 7 steps): 91 s on 4 vCPUs (Intel Xeon 6975P-C).", "r²SCAN single point, 4 runs: from 12 s (24 atoms, 48 k-points) to 2.5 min (24 atoms, 792 k-points) on 4 vCPUs, summing to 4.0 min.", "r²SCAN relaxation in a fixed cell, 5 runs (cell with vacuum): from 22 s (72 atoms, 12 k-points, 6 steps) to 76 s (96 atoms, 6 k-points, 8 steps) on 16 vCPUs, summing to 3.6 min.", "r²SCAN single point, 14 runs: from 9 s (72 atoms, 6 k-points, cell with vacuum) to 4.4 min (120 atoms, 55 k-points, cell with vacuum) on 16 vCPUs, summing to 16 min.", "r²SCAN single point, 3 runs: from 29 s (24 atoms, 80 k-points) to 39 s (48 atoms, 9 k-points, cell with vacuum) on 4 vCPUs (Intel Xeon), summing to 1.7 min.", "r²SCAN single point with band energies, 3 runs (cell with vacuum): from 64 s (72 atoms, 16 k-points, bands at 28 k-points) to 3.0 min (96 atoms, 12 k-points, bands at 22 k-points) on 16 vCPUs (Intel Xeon), summing to 6.0 min.", "r²SCAN single point with band energies (24 atoms, 36 k-points, bands at 1 k-point): 21 s on 4 vCPUs (Intel Xeon).", "HSE06 single point with band energies (24 atoms, 36 k-points, bands at 1 k-point): 40 s on 16 vCPUs (Intel Xeon).", "HSE06 single point with band energies (24 atoms, 36 k-points, bands at 1 k-point): 1.7 min on 16 vCPUs (Intel Xeon).", "HSE06 single point, 3 runs (cell with vacuum): from 93 s (48 atoms, 9 k-points) to 3.2 min (72 atoms, 6 k-points) on 16 vCPUs (Intel Xeon), summing to 7.1 min.", "Together these used 14 vCPU-hours.", "These runs were for 5 cuts of its faces together."]}}